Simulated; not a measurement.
{"formula": "C11H12F2O4", "space_group": "C2", "property": "electric field gradients and quadrupole couplings", "method": {"name": "r²SCAN+rVV10", "program": "dft", "known_error": "In our tests on 74 crystals, 83 quadrupole couplings of various elements lay typically 10% from the measured ones, and within 25% four times in five, though small ones can be far off."}, "notes": ["The gradients are for atoms at rest. Vzz is the tensor's principal value of largest size. A coupling is the size of eQVzz/h, for the isotope's tabulated quadrupole moment Q (Stone, IAEA, INDC(NDS)-0833, 2021). A site's number counts its element's sites in the structure's order.", "Our tests had no ²H. Where water or a CH₃, NH₃ or NH₄ group turns, a measured coupling is an average, and can be far smaller.", "The remaining notes are on the crystal's structure and ground state.", "In a crystal of molecules, the gap in r²SCAN+rVV10 was typically 35 to 45% narrower than by G₀W₀ in our tests."], "caution": "Some of these results are doubtful; see the notes after them.", "structure": {"cell": {"a": 14.465, "b": 4.57, "c": 15.528, "beta": 99.29}, "sites": [["C", "4c", 0.0328, 0, 0.3918], ["C", "4c", 0.0457, 0.7933, 0.33], ["C", "4c", 0.0894, 0.6013, 0.1434], ["C", "4c", 0.1122, 0.1464, 0.4316], ["C", "4c", 0.1317, 0.7314, 0.3051], ["C", "4c", 0.1374, 0.5077, 0.2348], ["C", "4c", 0.1526, 0.1997, 0.8415], ["C", "4c", 0.1701, 0.7529, 0.1088], ["C", "4c", 0.2003, 0.0911, 0.4118], ["C", "4c", 0.209, 0.8831, 0.3482], ["C", "4c", 0.2478, 0.0526, 0.8562], ["H", "4c", -0.0038, 0.3271, 0.0838], ["H", "4c", 0.0358, 0.0449, 0.592], ["H", "4c", 0.0298, 0.7477, 0.1449], ["H", "4c", 0.101, 0.0548, 0.8034], ["H", "4c", 0.1058, 0.3024, 0.2517], ["H", "4c", 0.1326, 0.1039, 0.9619], ["H", "4c", 0.1422, 0.5968, 0.9895], ["H", "4c", 0.1559, 0.4026, 0.8049], ["H", "4c", 0.1808, 0.9703, 0.1378], ["H", "4c", 0.2228, 0.337, 0.6688], ["H", "4c", 0.253, 0.3668, 0.099], ["H", "4c", 0.2397, 0.7099, 0.555], ["O", "4c", 0.0642, 0.3541, 0.0905], ["O", "4c", 0.1235, 0.2752, 0.9224], ["O", "4c", 0.1554, 0.7881, 0.0176], ["O", "4c", 0.2332, 0.4501, 0.2265], ["F", "4c", 0.0302, 0.6407, 0.7083], ["F", "4c", 0.1024, 0.3513, 0.4921]], "relaxed_in": "r²SCAN+rVV10", "starting_structure": "a measured one from the Crystallography Open Database"}, "values": {"sites": {"C1": {"Vzz_1e21_V_per_m2": 1.59, "asymmetry": 0.06}, "C2": {"Vzz_1e21_V_per_m2": -4.2, "asymmetry": 0.98}, "C3": {"Vzz_1e21_V_per_m2": 3.01, "asymmetry": 0.28}, "C4": {"Vzz_1e21_V_per_m2": -4.27, "asymmetry": 0.88}, "C5": {"Vzz_1e21_V_per_m2": 1.86, "asymmetry": 0.37}, "C6": {"Vzz_1e21_V_per_m2": 3.59, "asymmetry": 0.26}, "C7": {"Vzz_1e21_V_per_m2": 3.96, "asymmetry": 0.2}, "C8": {"Vzz_1e21_V_per_m2": 3.55, "asymmetry": 0.34}, "C9": {"Vzz_1e21_V_per_m2": 2.02, "asymmetry": 0.23}, "C10": {"Vzz_1e21_V_per_m2": 2.96, "asymmetry": 0.14}, "C11": {"Vzz_1e21_V_per_m2": 3.77, "asymmetry": 0.09}, "H1": {"Vzz_1e21_V_per_m2": 3.34, "asymmetry": 0.17, "isotope": "2H", "quadrupole_coupling_size_MHz": 0.231, "highest_NQR_line_MHz": 0.183}, "H2": {"Vzz_1e21_V_per_m2": 2.92, "asymmetry": 0.07, "isotope": "2H", "quadrupole_coupling_size_MHz": 0.202, "highest_NQR_line_MHz": 0.155}, "H3": {"Vzz_1e21_V_per_m2": 2.68, "asymmetry": 0.07, "isotope": "2H", "quadrupole_coupling_size_MHz": 0.185, "highest_NQR_line_MHz": 0.142}, "H4": {"Vzz_1e21_V_per_m2": 2.64, "asymmetry": 0.07, "isotope": "2H", "quadrupole_coupling_size_MHz": 0.182, "highest_NQR_line_MHz": 0.14}, "H5": {"Vzz_1e21_V_per_m2": 2.64, "asymmetry": 0.05, "isotope": "2H", "quadrupole_coupling_size_MHz": 0.182, "highest_NQR_line_MHz": 0.139}, "H6": {"Vzz_1e21_V_per_m2": 2.97, "asymmetry": 0.17, "isotope": "2H", "quadrupole_coupling_size_MHz": 0.205, "highest_NQR_line_MHz": 0.163}, "H7": {"Vzz_1e21_V_per_m2": 3.36, "asymmetry": 0.18, "isotope": "2H", "quadrupole_coupling_size_MHz": 0.232, "highest_NQR_line_MHz": 0.185}, "H8": {"Vzz_1e21_V_per_m2": 2.67, "asymmetry": 0.07, "isotope": "2H", "quadrupole_coupling_size_MHz": 0.184, "highest_NQR_line_MHz": 0.142}, "H9": {"Vzz_1e21_V_per_m2": 2.64, "asymmetry": 0.08, "isotope": "2H", "quadrupole_coupling_size_MHz": 0.182, "highest_NQR_line_MHz": 0.14}, "H10": {"Vzz_1e21_V_per_m2": 2.9, "asymmetry": 0.05, "isotope": "2H", "quadrupole_coupling_size_MHz": 0.2, "highest_NQR_line_MHz": 0.152}, "H11": {"Vzz_1e21_V_per_m2": 2.53, "asymmetry": 0.04, "isotope": "2H", "quadrupole_coupling_size_MHz": 0.175, "highest_NQR_line_MHz": 0.133}, "H12": {"Vzz_1e21_V_per_m2": 2.91, "asymmetry": 0.07, "isotope": "2H", "quadrupole_coupling_size_MHz": 0.201, "highest_NQR_line_MHz": 0.154}, "O1": {"Vzz_1e21_V_per_m2": 16.2, "asymmetry": 0.97, "isotope": "17O", "quadrupole_coupling_size_MHz": 10.0, "highest_NQR_line_MHz": 2.66}, "O2": {"Vzz_1e21_V_per_m2": -15.2, "asymmetry": 0.99, "isotope": "17O", "quadrupole_coupling_size_MHz": 9.42, "highest_NQR_line_MHz": 2.49}, "O3": {"Vzz_1e21_V_per_m2": -16.7, "asymmetry": 0.9, "Vzz_axis": "at 89° to the line to its nearest atom, an H", "isotope": "17O", "quadrupole_coupling_size_MHz": 10.3, "highest_NQR_line_MHz": 2.78}, "O4": {"Vzz_1e21_V_per_m2": -18.7, "asymmetry": 0.99, "isotope": "17O", "quadrupole_coupling_size_MHz": 11.6, "highest_NQR_line_MHz": 3.07}, "F1": {"Vzz_1e21_V_per_m2": 27.2, "asymmetry": 0.18}, "F2": {"Vzz_1e21_V_per_m2": 27.6, "asymmetry": 0.19}}}, "ground_state": {"method": "r²SCAN+rVV10", "program": "dft", "energy_above_hull_meV_per_atom": 261, "magnetic_order": "none"}, "notes_on_the_results": {"notes": ["By Löwdin's projections, O1's p orbital along the axis of Vzz holds 1.33 electrons, and the two across it 1.80 each on average; O3's p orbital along the axis of Vzz holds 1.92 electrons, and the two across it 1.49 each on average; O4's p orbital along the axis of Vzz holds 1.89 electrons, and the two across it 1.43 each on average. These counts move charge from anions to cations, so they compare only between sites with like neighbours, and to about 0.03 electron. In our tests such counts followed large changes of a gradient, but not always those of about 10%.", "Where the asymmetry is near 1, Vzz's sign and axis say little."]}, "run_times": {"this_property": ["r²SCAN+rVV10 single point with electric field gradients (58 atoms, 80 k-points): 17 s on 16 vCPUs (AMD EPYC).", "r²SCAN+rVV10 single point (58 atoms, 80 k-points): 24 s on 16 vCPUs (AMD EPYC).", "Together these used 11 vCPU-minutes."]}}